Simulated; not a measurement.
{"formula": "Na2Pb(OH)6", "space_group": "R-3", "property": "orbital make-up of the electronic states", "method": {"name": "r²SCAN+rVV10, with Löwdin's projections of the states", "program": "our DFT code", "known_error": "In our tests on 61 crystals, our DFT code and VASP agreed within 0.05 eV on a centre and 1 point on a share nine times in ten, but another choice of orbitals often changes a share by 10 to 60% of itself, and typically moves a centre by 0.1 eV, or by 0.3 for an early metal's d and 0.7 for a metal's p."}, "notes": ["Our DFT code projects the states on free atoms' orbitals, made orthogonal by Löwdin's method, and our own script averages over energy, so counts and shares are approximate.", "A shell's centre is the mean energy of the middle 80% of its filled states, over all its element's atoms, and its marks are the means around their 10% and 90% points. Its count includes its share of the bonds, so a formally empty shell has one too.", "What a shell has below the lowest energy that is counted, as in the 2s bands of N, O and F, is left out, so its count can be short.", "Energies are from the valence-band top, and states are counted down to −12 eV, or −17 for Pb 6s. A shell may have gaps between its marks, so its centre is a mean and needn't be a level. Weight in a distant band can pull a mark far out, and the centre too.", "The shares of the highest filled and the lowest empty state are means over any states that are degenerate with them. Those within 0.3 eV can differ, since a flatter band nearby can outweigh that state.", "The rest of the states lies in shells that aren't named, such as most elements' outer s, or in no orbital, as between the atoms. Most metals' empty p shells aren't projected on, so their neighbours' counts and shares take in part of that weight.", "These states are calculated without spin–orbit coupling, which would split Pb 6p.", "The remaining notes are on the crystal's structure and ground state.", "The gap in r²SCAN+rVV10 is typically 20 to 30% too narrow, by our tests."], "structure": {"cell": {"a": 5.957, "c": 14.011}, "sites": [["Na", "6c", 0, 0, 0.3324], ["Pb", "3a", 0, 0, 0], ["O", "18f", 0.002, 0.3101, 0.0836], ["H", "18f", 0.0419, 0.2874, 0.1486]], "relaxed_in": "r²SCAN+rVV10", "starting_structure": "a calculated one, made by putting other elements into a structure from the Materials Project or the Crystallography Open Database and relaxing it with the learned potential PET-OMat"}, "values": {"filled_shells": {"Pb 6s": {"electrons_per_atom": 1.0, "centre_eV": -6.83, "lower_mark_eV": -7.3, "upper_mark_eV": -4.0}, "Pb 6p": {"electrons_per_atom": 1.0, "centre_eV": -3.25, "lower_mark_eV": -5.3, "upper_mark_eV": -1.7}, "O 2p": {"electrons_per_atom": 5.0, "centre_eV": -1.97, "lower_mark_eV": -5.1, "upper_mark_eV": -0.2}, "H 1s": {"electrons_per_atom": 0.3, "centre_eV": -4.62, "lower_mark_eV": -5.9, "upper_mark_eV": -3.6}}, "shares_within_0.3_eV_of_the_valence_band_top_percent": {"O 2p": 98, "the rest": 2}, "shares_within_0.3_eV_of_the_conduction_band_bottom_percent": {"O 2p": 35, "Pb 6s": 23, "H 1s": 8, "the rest": 34}, "shares_of_the_highest_filled_state_percent": {"O 2p": 99, "the rest": 1}, "shares_of_the_lowest_empty_state_percent": {"O 2p": 32, "Pb 6s": 21, "H 1s": 8, "the rest": 39}}, "ground_state": {"method": "r²SCAN+rVV10", "program": "our DFT code", "energy_above_hull_meV_per_atom": 0, "magnetic_order": "none"}, "run_times": {"this_property": ["Our DFT code, r²SCAN+rVV10 single point with density of states (15 atoms, 5×5×5 k-mesh, 12×12×12 k-mesh for the density of states): 24 s on 16 vCPUs (Intel Xeon)."]}}